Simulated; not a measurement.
{"formula": "MgCd3S4", "space_group": "P-43m", "property": "phonon spectrum", "method": {"name": "harmonic phonons by finite displacements in r²SCAN+rVV10", "program": "The DFT code for the forces and phonopy 4.13 for the interpolation, with our own scripts for the force constants and sums", "known_error": "In our tests of r²SCAN on insulators without moments, the highest optical frequency at Γ, without any longitudinal shift, was typically 1.3% from the measured one (91 crystals) and the entropy at 298 K 1.2% (62), with nine in ten within about 6 and 4%, but one soft polar mode was 30% too low."}, "notes": ["The force constants are from frozen waves at 6 distinct wavevectors, on a superlattice that is at least 20 Å across.", "The LO–TO splitting is from Born charges and ε∞ found by perturbation theory with r²SCAN.", "The optical frequencies at Γ are without the shift of the longitudinal modes.", "The sums over the modes are given whether or not the crystal survives to each temperature, and leave out anharmonicity and thermal expansion.", "An instability between the calculated wavevectors could be missed, as could a weak one to a uniform strain.", "The Debye temperature is that of a Debye spectrum with the same mean frequency, and can lie far from the usual one, which rests on the sound waves.", "The dispersion's lines are in the reciprocal axes of the conventional cell, and run from Γ up to the wave that doubles the primitive cell. A point with * is interpolated, which is least sure for the lowest branches, and can make a real mode imaginary. At ζ = 0 the longitudinal modes have their shift for that direction.", "The remaining notes are on the crystal's structure and ground state.", "The gap in r²SCAN+rVV10 is typically 20 to 30% too narrow, by our tests."], "values": {"has_imaginary_modes": false, "highest_frequency_cm-1": 371, "optical_frequencies_at_gamma_cm-1": [52, 52, 52, 74, 74, 74, 190, 190, 190, 251, 251, 251, 277, 277, 277, 290, 292, 292, 338, 338, 338], "highest_longitudinal_frequency_at_gamma_cm-1": 369, "frequencies_at_zone_boundary_cm-1": {"R": [39, 39, 39, 42, 42, 56, 56, 56, 135, 187, 187, 187, 251, 251, 254, 254, 254, 297, 297, 297, 300, 340, 340, 340], "M": [45, 46, 54, 54, 70, 77, 77, 96, 120, 175, 175, 179, 250, 257, 268, 268, 275, 277, 296, 297, 297, 340, 340, 357], "X": [47, 47, 55, 55, 63, 78, 91, 91, 102, 164, 185, 185, 256, 256, 273, 273, 277, 277, 293, 296, 298, 335, 335, 371]}, "dispersion_cm-1": {"(ζ, 0, 0)": {"ζ = 0": [0, 0, 0, 52, 52, 52, 74, 74, 75, 190, 190, 195, 251, 251, 277, 277, 277, 284, 290, 292, 292, 338, 338, 369], "ζ = 1/8*": [15, 15, 29, 54, 54, 54, 76, 76, 77, 189, 189, 192, 251, 251, 276, 276, 276, 282, 291, 293, 293, 338, 338, 369], "ζ = 1/4*": [29, 29, 56, 56, 56, 58, 82, 82, 83, 183, 188, 188, 253, 253, 275, 275, 276, 279, 292, 294, 295, 337, 337, 369], "ζ = 3/8*": [41, 41, 56, 56, 62, 73, 88, 88, 94, 171, 185, 185, 255, 255, 274, 274, 277, 277, 293, 295, 297, 336, 336, 371], "ζ = 1/2": [47, 47, 55, 55, 63, 78, 91, 91, 102, 164, 185, 185, 256, 256, 273, 273, 277, 277, 293, 296, 298, 335, 335, 371]}, "(ζ, ζ, 0)": {"ζ = 0": [0, 0, 0, 52, 52, 52, 74, 74, 75, 190, 190, 195, 251, 251, 277, 277, 277, 284, 290, 292, 292, 338, 338, 369], "ζ = 1/8*": [16, 27, 43, 53, 55, 57, 74, 77, 83, 187, 189, 190, 250, 252, 275, 276, 277, 281, 293, 293, 293, 338, 338, 368], "ζ = 1/4": [28, 46, 54, 60, 62, 73, 76, 84, 101, 178, 181, 186, 251, 256, 269, 273, 276, 281, 294, 295, 296, 337, 339, 366], "ζ = 3/8*": [39, 51, 57, 57, 64, 75, 80, 93, 116, 173, 176, 182, 252, 260, 262, 269, 276, 280, 295, 297, 297, 337, 339, 362], "ζ = 1/2": [45, 46, 54, 54, 70, 77, 77, 96, 120, 175, 175, 179, 250, 257, 268, 268, 275, 277, 296, 297, 297, 340, 340, 357]}, "(ζ, ζ, ζ)": {"ζ = 0": [0, 0, 0, 52, 52, 52, 74, 74, 75, 190, 190, 195, 251, 251, 277, 277, 277, 284, 290, 292, 292, 338, 338, 369], "ζ = 1/8*": [21, 21, 52, 57, 58, 58, 76, 76, 88, 187, 187, 188, 251, 251, 274, 276, 276, 281, 293, 293, 294, 338, 338, 368], "ζ = 1/4*": [36, 36, 49, 60, 60, 75, 75, 85, 116, 176, 182, 182, 253, 253, 266, 273, 273, 282, 295, 295, 297, 338, 338, 362], "ζ = 3/8*": [41, 41, 43, 53, 53, 62, 62, 75, 130, 182, 183, 183, 252, 252, 258, 262, 262, 290, 297, 297, 299, 339, 339, 349], "ζ = 1/2": [39, 39, 39, 42, 42, 56, 56, 56, 135, 187, 187, 187, 251, 251, 254, 254, 254, 297, 297, 297, 300, 340, 340, 340]}}, "density_of_states": {"bin_width_cm-1": 20, "percent_of_modes": [0, 3, 15, 11, 6, 2, 1, 0, 5, 7, 0, 0, 9, 12, 16, 0, 8, 2, 3]}, "mean_frequency_cm-1": 194, "mean_frequency_by_element_cm-1": {"Mg": 259, "Cd": 100, "S": 249}, "debye_temperature_of_the_mean_frequency_K": 372, "widest_gap_cm-1": 55, "branch_groups": [{"branches": 9, "range_cm-1": [0, 135], "kinetic_energy_percent": {"Cd": 79, "S": 17}}, {"branches": 3, "range_cm-1": [164, 195], "kinetic_energy_percent": {"S": 38, "Cd": 31, "Mg": 30}}, {"branches": 9, "range_cm-1": [250, 300], "kinetic_energy_percent": {"S": 89, "Cd": 10}}, {"branches": 3, "range_cm-1": [335, 371], "kinetic_energy_percent": {"Mg": 55, "S": 45}}], "zero_point_energy_meV_per_atom": 36.1, "vibrational_free_energy_meV_per_atom": {"50 K": 35, "100 K": 30, "200 K": 11, "298 K": -19, "600 K": -153, "1000 K": -388}, "vibrational_entropy_J_per_K_mol_atoms": {"50 K": 5.4, "100 K": 12.7, "200 K": 24.8, "298 K": 33.5, "600 K": 50.1, "1000 K": 62.6}, "isochoric_heat_capacity_J_per_K_mol_atoms": {"50 K": 7.6, "100 K": 13.9, "200 K": 20.6, "298 K": 22.8, "600 K": 24.4, "1000 K": 24.7}, "isochoric_specific_heat_at_298_K_J_per_g_K": 0.372, "mean_on_site_force_constant_N_per_m": {"Mg": 111, "Cd": 100, "S": 129}, "rms_displacement_along_one_axis_at_298_K_Å": {"Mg": 0.122, "Cd": 0.133, "S": 0.118}, "rms_displacement_along_one_axis_at_0_K_Å": {"Mg": 0.06, "Cd": 0.047, "S": 0.054}}, "structure": {"cell": {"a": 5.798}, "sites": [["Mg", "1a", 0, 0, 0], ["Cd", "3c", 0, 0.5, 0.5], ["S", "4e", 0.2435, 0.2435, 0.2435]], "relaxed_in": "r²SCAN+rVV10", "starting_structure": "a calculated one from the Alexandria database"}, "ground_state": {"method": "r²SCAN+rVV10", "program": "dft", "energy_above_hull_meV_per_atom": 17, "magnetic_order": "none"}, "notes_on_the_results": {"notes": ["The zone's boundary is listed only where a wave doubles the cell. The softest mode there has 82% of its kinetic energy on Cd and 18% on S. Cd moves furthest."]}, "run_times": {"this_property": ["r²SCAN+rVV10 single point, 5 runs (8 atoms, 128 k-points): 10 to 24 s each on 4 vCPUs (AMD EPYC), summing to 1.8 min.", "r²SCAN+rVV10 single point, 24 runs: from 11 s (16 atoms, 64 k-points) to 34 s (32 atoms, 32 k-points) on 16 vCPUs (AMD EPYC), summing to 9.6 min.", "r²SCAN DFPT permittivity and Born charges with their ground state (8 atoms, 5×5×5 k-mesh, further k-points of its own for the field's response): 27 s on 4 vCPUs (AMD EPYC).", "phonopy, phonon spectrum and thermal properties from given force constants (8 atoms): 2 s on 4 vCPUs (AMD EPYC).", "phonopy, phonon density of states from given force constants (8 atoms): 1 s on 4 vCPUs (AMD EPYC).", "phonopy, phonon dispersion from given force constants (8 atoms): 2 s on 4 vCPUs (AMD EPYC).", "Together these used 2.7 vCPU-hours."]}}